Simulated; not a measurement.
{"series": "Crystals in Fd-3m with 4 Al and 2 X in the primitive cell: Hall coefficients", "what_changes": "the element X, and at times its site or the structure's type", "about": "These values are gathered from the members' own records, and the series may have further members that aren't given here. A pair of members is compared in the methods that have both. The methods disagree on it if two put it in opposite orders, each by more than any stated margin, and it's otherwise too close to tell if one is within that margin. Signs are counted likewise. A percentage is null where the mean size is within the margin. Agreement between methods doesn't show that they're right.", "quantities": [{"quantity": "the mean weak-field Hall coefficient at 295 K, for equal mean free paths, in 1e-10 m³/C", "methods_and_checks": ["Plane-wave PAW DFT, on perfect crystals at zero pressure, some of which may really be disordered, or stable only at another pressure or temperature. The main method is r²SCAN. Every method takes the main one's 0 K lattice. The transport is semiclassical, and the scattering isn't calculated: all states are assumed to have equal paths. The mean is a third of the Hall tensor's trace, and is negative for electrons. Our Hall coefficients missed their lab check, which was fixed beforehand for equal paths. In 15 nonmagnetic compounds at room temperature, two of them silicides and none an aluminide, the main method's differed from the measured ones by a median 59%, with one sign wrong, and 5 of 14 elements' signs were wrong too. For equal times the compounds' differed by 57%, with no sign wrong. With the phonons' own scattering they differed by 39%, with no sign wrong, in the 14 that gave a value. Most of the measurements are of films or were read off figures, and three doubtful ones were left out. Other studies of three of our worst misses, which we looked for only afterwards, differ from those used by up to tenfold and lie nearer to ours, so these figures may overstate our errors up to twofold."], "members": [{"member": "Al2Ca (Fd-3m)", "note": "In HSE06 the program warned of a possible lower state, with a gap or unpaired spins, though true metals can get that warning too. None was searched for.", "r²SCAN": 3.18, "PBEsol": 3.14, "LAK": 3.15, "HSE06": 3.03}, {"member": "Al2Sc (Fd-3m)", "note": "In HSE06 the program warned of a possible lower state, with a gap or unpaired spins, though true metals can get that warning too. None was searched for.", "r²SCAN": 2.98, "PBEsol": 2.93, "LAK": 3.02, "HSE06": 3.01}, {"member": "SrAl2 (Fd-3m)", "note": "In HSE06 the program warned of a possible lower state, with a gap or unpaired spins, though true metals can get that warning too. None was searched for.", "r²SCAN": 4.03, "PBEsol": 3.98, "LAK": 4.0, "HSE06": 3.95, "r²SCAN with spin–orbit coupling": 4.03}, {"member": "Al2Y (Fd-3m)", "note": "In HSE06 the program warned of a possible lower state, with a gap or unpaired spins, though true metals can get that warning too. None was searched for.", "r²SCAN": 2.22, "PBEsol": 2.16, "LAK": 3.03, "HSE06": 2.53, "r²SCAN with spin–orbit coupling": 2.22}, {"member": "BaAl2 (Fd-3m)", "note": "In HSE06 the program warned of a possible lower state, with a gap or unpaired spins, though true metals can get that warning too. None was searched for. The mean Hall coefficient's sign depends on the scattering: r²SCAN's for equal paths is the opposite of that for equal times, and so may be wrong.", "r²SCAN": 4.09, "PBEsol": 3.99, "LAK": 4.11, "HSE06": 4.22, "r²SCAN with spin–orbit coupling": 4.11}, {"member": "Al2La (Fd-3m)", "note": "In HSE06 the program warned of a possible lower state, with a gap or unpaired spins, though true metals can get that warning too. None was searched for.", "r²SCAN": 3.92, "PBEsol": 1.88, "LAK": 5.04, "HSE06": 3.89, "r²SCAN with spin–orbit coupling": 3.68}, {"member": "Al2Lu (Fd-3m)", "note": "In HSE06 the program warned of a possible lower state, with a gap or unpaired spins, though true metals can get that warning too. None was searched for.", "r²SCAN": 2.93, "PBEsol": 2.59, "LAK": 3.09, "HSE06": 3.02, "r²SCAN with spin–orbit coupling": 2.92}], "agreement": {"margin": 0.05, "all methods": {"on_each_member's_sign": {"agree": 7, "disagree": 0}, "on_each_pair's_order": {"agree": 10, "disagree": 7, "too_close_to_tell": 4}}, "PBEsol against r²SCAN": {"on_each_member's_sign": {"agree": 7, "disagree": 0}, "on_each_pair's_order": {"agree": 15, "disagree": 4, "too_close_to_tell": 2}, "mean_difference": -0.383, "mean_absolute_difference_as_percent_of_the_mean_size": 11.5, "mean_absolute_difference_in_changes_between_members_as_percent_of_their_mean_size": 75.8}, "LAK against r²SCAN": {"on_each_member's_sign": {"agree": 7, "disagree": 0}, "on_each_pair's_order": {"agree": 17, "disagree": 2, "too_close_to_tell": 2}, "mean_difference": 0.299, "mean_absolute_difference_as_percent_of_the_mean_size": 9.5, "mean_absolute_difference_in_changes_between_members_as_percent_of_their_mean_size": 60.2}, "HSE06 against r²SCAN": {"on_each_member's_sign": {"agree": 7, "disagree": 0}, "on_each_pair's_order": {"agree": 18, "disagree": 0, "too_close_to_tell": 3}, "mean_difference": 0.0429, "mean_absolute_difference_as_percent_of_the_mean_size": 3.5, "mean_absolute_difference_in_changes_between_members_as_percent_of_their_mean_size": 21.9}, "r²SCAN with spin–orbit coupling against r²SCAN": {"on_each_member's_sign": {"agree": 5, "disagree": 0}, "on_each_pair's_order": {"agree": 10, "disagree": 0}, "mean_difference": -0.046, "mean_absolute_difference_as_percent_of_the_mean_size": 1.6, "mean_absolute_difference_in_changes_between_members_as_percent_of_their_mean_size": 11.0}}}, {"quantity": "the mean weak-field Hall coefficient at 295 K, for equal relaxation times, in 1e-10 m³/C", "methods_and_checks": ["Plane-wave PAW DFT, on perfect crystals at zero pressure, some of which may really be disordered, or stable only at another pressure or temperature. The main method is r²SCAN. Every method takes the main one's 0 K lattice. The transport is semiclassical, and the scattering isn't calculated: all states are assumed to have equal times. The mean is a third of the Hall tensor's trace, and is negative for electrons. Our Hall coefficients missed their lab check, which was fixed beforehand for equal paths. In 15 nonmagnetic compounds at room temperature, two of them silicides and none an aluminide, the main method's differed from the measured ones by a median 59%, with one sign wrong, and 5 of 14 elements' signs were wrong too. For equal times the compounds' differed by 57%, with no sign wrong. With the phonons' own scattering they differed by 39%, with no sign wrong, in the 14 that gave a value. Most of the measurements are of films or were read off figures, and three doubtful ones were left out. Other studies of three of our worst misses, which we looked for only afterwards, differ from those used by up to tenfold and lie nearer to ours, so these figures may overstate our errors up to twofold."], "members": [{"member": "Al2Ca (Fd-3m)", "note": "In HSE06 the program warned of a possible lower state, with a gap or unpaired spins, though true metals can get that warning too. None was searched for.", "r²SCAN": 1.95, "PBEsol": 1.8, "LAK": 1.93, "HSE06": 1.77}, {"member": "Al2Sc (Fd-3m)", "note": "In HSE06 the program warned of a possible lower state, with a gap or unpaired spins, though true metals can get that warning too. None was searched for.", "r²SCAN": 4.17, "PBEsol": 4.28, "LAK": 4.08, "HSE06": 4.0}, {"member": "SrAl2 (Fd-3m)", "note": "In HSE06 the program warned of a possible lower state, with a gap or unpaired spins, though true metals can get that warning too. None was searched for.", "r²SCAN": 2.39, "PBEsol": 2.17, "LAK": 2.41, "HSE06": 2.33, "r²SCAN with spin–orbit coupling": 2.38}, {"member": "Al2Y (Fd-3m)", "note": "In HSE06 the program warned of a possible lower state, with a gap or unpaired spins, though true metals can get that warning too. None was searched for.", "r²SCAN": 2.84, "PBEsol": 3.3, "LAK": 2.68, "HSE06": 3.22, "r²SCAN with spin–orbit coupling": 2.88}, {"member": "BaAl2 (Fd-3m)", "note": "In HSE06 the program warned of a possible lower state, with a gap or unpaired spins, though true metals can get that warning too. None was searched for. The mean Hall coefficient's sign depends on the scattering: r²SCAN's for equal paths is the opposite of that for equal times, and so may be wrong.", "r²SCAN": -0.377, "PBEsol": -0.456, "LAK": -0.265, "HSE06": -0.163, "r²SCAN with spin–orbit coupling": -0.424}, {"member": "Al2La (Fd-3m)", "note": "In HSE06 the program warned of a possible lower state, with a gap or unpaired spins, though true metals can get that warning too. None was searched for.", "r²SCAN": 3.27, "PBEsol": 2.17, "LAK": 4.0, "HSE06": 3.5, "r²SCAN with spin–orbit coupling": 2.74}, {"member": "Al2Lu (Fd-3m)", "note": "In HSE06 the program warned of a possible lower state, with a gap or unpaired spins, though true metals can get that warning too. None was searched for.", "r²SCAN": 3.85, "PBEsol": 3.53, "LAK": 3.75, "HSE06": 3.75, "r²SCAN with spin–orbit coupling": 4.15}], "agreement": {"margin": 0.05, "all methods": {"on_each_member's_sign": {"agree": 7, "disagree": 0}, "on_each_pair's_order": {"agree": 18, "disagree": 2, "too_close_to_tell": 1}}, "PBEsol against r²SCAN": {"on_each_member's_sign": {"agree": 7, "disagree": 0}, "on_each_pair's_order": {"agree": 19, "disagree": 1, "too_close_to_tell": 1}, "mean_difference": -0.186, "mean_absolute_difference_as_percent_of_the_mean_size": 12.9, "mean_absolute_difference_in_changes_between_members_as_percent_of_their_mean_size": 31.0}, "LAK against r²SCAN": {"on_each_member's_sign": {"agree": 7, "disagree": 0}, "on_each_pair's_order": {"agree": 20, "disagree": 1}, "mean_difference": 0.0703, "mean_absolute_difference_as_percent_of_the_mean_size": 6.5, "mean_absolute_difference_in_changes_between_members_as_percent_of_their_mean_size": 17.5}, "HSE06 against r²SCAN": {"on_each_member's_sign": {"agree": 7, "disagree": 0}, "on_each_pair's_order": {"agree": 21, "disagree": 0}, "mean_difference": 0.0449, "mean_absolute_difference_as_percent_of_the_mean_size": 7.1, "mean_absolute_difference_in_changes_between_members_as_percent_of_their_mean_size": 15.3}, "r²SCAN with spin–orbit coupling against r²SCAN": {"on_each_member's_sign": {"agree": 5, "disagree": 0}, "on_each_pair's_order": {"agree": 9, "disagree": 1}, "mean_difference": -0.0494, "mean_absolute_difference_as_percent_of_the_mean_size": 7.3, "mean_absolute_difference_in_changes_between_members_as_percent_of_their_mean_size": 18.7}}}, {"quantity": "the transverse magnetoresistance at 295 K, in 10 T and for a path of 10 nm, in %", "methods_and_checks": ["Plane-wave PAW DFT, on perfect crystals at zero pressure, some of which may really be disordered, or stable only at another pressure or temperature. The main method is r²SCAN. Every method takes the main one's 0 K lattice. The transport is semiclassical, and the scattering isn't calculated: all states are assumed to have equal paths. It's a mean over three axes at right angles, and has no lab check."], "members": [{"member": "Al2Ca (Fd-3m)", "note": "In HSE06 the program warned of a possible lower state, with a gap or unpaired spins, though true metals can get that warning too. None was searched for.", "r²SCAN": 1.6, "PBEsol": 1.6, "LAK": 1.6, "HSE06": 1.6}, {"member": "Al2Sc (Fd-3m)", "note": "In HSE06 the program warned of a possible lower state, with a gap or unpaired spins, though true metals can get that warning too. None was searched for.", "r²SCAN": 1.3, "PBEsol": 1.2, "LAK": 1.3, "HSE06": 1.2}, {"member": "SrAl2 (Fd-3m)", "note": "In HSE06 the program warned of a possible lower state, with a gap or unpaired spins, though true metals can get that warning too. None was searched for.", "r²SCAN": 1.3, "PBEsol": 1.4, "LAK": 1.3, "HSE06": 1.3, "r²SCAN with spin–orbit coupling": 1.3}, {"member": "Al2Y (Fd-3m)", "note": "In HSE06 the program warned of a possible lower state, with a gap or unpaired spins, though true metals can get that warning too. None was searched for.", "r²SCAN": 2.0, "PBEsol": 1.8, "LAK": 2.2, "HSE06": 2.0, "r²SCAN with spin–orbit coupling": 2.0}, {"member": "BaAl2 (Fd-3m)", "note": "In HSE06 the program warned of a possible lower state, with a gap or unpaired spins, though true metals can get that warning too. None was searched for.", "r²SCAN": 1.3, "PBEsol": 1.4, "LAK": 1.2, "HSE06": 1.2, "r²SCAN with spin–orbit coupling": 1.2}, {"member": "Al2La (Fd-3m)", "note": "In HSE06 the program warned of a possible lower state, with a gap or unpaired spins, though true metals can get that warning too. None was searched for.", "r²SCAN": 1.8, "PBEsol": 1.8, "LAK": 1.8, "HSE06": 1.8, "r²SCAN with spin–orbit coupling": 1.7}, {"member": "Al2Lu (Fd-3m)", "note": "In HSE06 the program warned of a possible lower state, with a gap or unpaired spins, though true metals can get that warning too. None was searched for.", "r²SCAN": 1.4, "PBEsol": 1.4, "LAK": 1.5, "HSE06": 1.4, "r²SCAN with spin–orbit coupling": 1.4}], "agreement": {"margin": 0.01, "all methods": {"on_each_member's_sign": {"agree": 7, "disagree": 0}, "on_each_pair's_order": {"agree": 15, "disagree": 1, "too_close_to_tell": 5}}, "PBEsol against r²SCAN": {"on_each_member's_sign": {"agree": 7, "disagree": 0}, "on_each_pair's_order": {"agree": 15, "disagree": 0, "too_close_to_tell": 6}, "mean_difference": -0.0143, "mean_absolute_difference_as_percent_of_the_mean_size": 4.7, "mean_absolute_difference_in_changes_between_members_as_percent_of_their_mean_size": 38.2}, "LAK against r²SCAN": {"on_each_member's_sign": {"agree": 7, "disagree": 0}, "on_each_pair's_order": {"agree": 18, "disagree": 0, "too_close_to_tell": 3}, "mean_difference": 0.0286, "mean_absolute_difference_as_percent_of_the_mean_size": 3.7, "mean_absolute_difference_in_changes_between_members_as_percent_of_their_mean_size": 32.4}, "HSE06 against r²SCAN": {"on_each_member's_sign": {"agree": 7, "disagree": 0}, "on_each_pair's_order": {"agree": 18, "disagree": 0, "too_close_to_tell": 3}, "mean_difference": -0.0286, "mean_absolute_difference_as_percent_of_the_mean_size": 1.9, "mean_absolute_difference_in_changes_between_members_as_percent_of_their_mean_size": 14.7}, "r²SCAN with spin–orbit coupling against r²SCAN": {"on_each_member's_sign": {"agree": 5, "disagree": 0}, "on_each_pair's_order": {"agree": 9, "disagree": 0, "too_close_to_tell": 1}, "mean_difference": -0.04, "mean_absolute_difference_as_percent_of_the_mean_size": 2.6, "mean_absolute_difference_in_changes_between_members_as_percent_of_their_mean_size": 15.8}}}]}